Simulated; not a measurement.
{"formula": "CaGeF6", "space_group": "R-3", "property": "surface energy and band edges", "of": {"face": "(1 0 -1 1)", "termination": "half a plane of Ca, with F at 0.72 Å beneath it as cut"}, "method": {"name": "r²SCAN on a slab", "program": "dft"}, "notes": ["The cut leaves half of one plane on each side, and a face that ends in a whole plane can have very different values.", "The cut breaks 11.4 Ca–F (2.26 Å) bonds per nm², for the two new faces together.", "The slab is bare and stoichiometric. A learned potential (PET-OMat) chose its cut and starting positions, from which r²SCAN relaxed it, with its middle held.", "The remaining notes are on the crystal's structure and ground state.", "The gap of a halide in r²SCAN is typically 25 to 35% too narrow, by our tests."], "caution": "Some of these results are doubtful; see the notes after them.", "values": {"surface_energy_J_per_m2": null, "ionisation_energy_eV": null, "electron_affinity_eV": null}, "structure": {"cell": {"a": 5.293, "c": 14.172}, "sites": [["Ca", "3a", 0, 0, 0], ["Ge", "3b", 0, 0, 0.5], ["F", "18f", 0.0433, 0.4044, 0.2402]], "relaxed_in": "r²SCAN", "starting_structure": "a calculated one, made by putting other elements into a structure from the Materials Project or the Crystallography Open Database and relaxing it with the learned potential PET-OMat", "slab": {"atoms": 48, "thickness_A": 13.1, "surface_cell": {"a": 5.63, "b": 9.36, "gamma": 94.0}}}, "ground_state": {"method": "r²SCAN", "program": "dft", "energy_above_hull_meV_per_atom": 0, "magnetic_order": "none"}, "notes_on_the_results": {"notes": ["More than 3.5 Å below the face, neighbouring atoms move 1.1 Å against each other as the slab relaxes, so it may no longer be a piece of this crystal. So its figures are unreliable, and none is given as a value."], "on_the_method": {"known_error": "None applies, since it gives no value."}}, "run_times": {"this_property": ["The learned potential PET-OMat, first guess at the structure, which DFT may not use (8 atoms): 16 s on 4 vCPUs (AMD EPYC).", "The learned potential PET-OMat, screening and relaxations of candidate slabs, 3 runs (at most 128 atoms): from 2.2 min (1 face) to 12 min (15 faces) on 16 vCPUs, summing to 17 min.", "r²SCAN relaxation in a fixed cell (24 atoms, 12 k-points, cell with vacuum, 5 steps): 52 s on 4 vCPUs (Intel Xeon Platinum 8488C).", "r²SCAN relaxation in a fixed cell, 3 runs (cell with vacuum): from 28 s (40 atoms, 12 k-points, 6 steps) to 92 s (48 atoms, 8 k-points, 11 steps) on 16 vCPUs (Intel Xeon), summing to 2.7 min.", "r²SCAN single point, 5 runs: from 5 s (8 atoms, 112 k-points) to 23 s (16 atoms, 72 k-points) on 4 vCPUs, summing to 91 s.", "r²SCAN single point, 3 runs (cell with vacuum): from 18 s (40 atoms, 16 k-points) to 47 s (48 atoms, 12 k-points) on 16 vCPUs, summing to 1.7 min.", "r²SCAN single point with band energies (40 atoms, 16 k-points, bands at 38 k-points, cell with vacuum): 54 s on 16 vCPUs (Intel Xeon).", "r²SCAN single point with band energies (8 atoms, 4×4×4 k-mesh, bands at 1 k-point): 6 s on 4 vCPUs (Intel Xeon).", "HSE06 single point (8 atoms, 4×4×4 k-mesh): 8 s on 16 vCPUs (AMD EPYC).", "HSE06 single point (24 atoms, 9 k-points, cell with vacuum): 26 s on 16 vCPUs (Intel Xeon).", "Together these used 6.4 vCPU-hours.", "These runs were for 3 cuts of its faces together."]}}